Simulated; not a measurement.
{"formula": "AcCl3", "space_group": "P6_3/m", "property": "point defect", "of": {"defect": "Dy on Ac's site"}, "method": {"name": "HSE06 supercell at one k-point, with the atoms held where r²SCAN+rVV10 left them after a search in PBEsol, and corrected for its size, with the 4f electrons of Dy held in the core, as many as Dy³⁺ has", "program": "VASP 6.6.1, with our DFT code for the band gap and the permittivities, and pydefect 0.10.1 for the correction", "known_error": "This sort of defect wasn't checked systematically, but donors' levels deeper than 0.1 eV were 0.3 eV from measured ones on average, and anion vacancies' 0.5 eV; any level at which the 4f shell of Dy gains or loses an electron is missing, and so is any charge that needs one; it binds localised holes less deeply than our study in r²SCAN, by up to 2 eV in the widest gaps."}, "notes": ["Charges from +4 to −2 were calculated, in a supercell of 48 atoms whose images lie 11.9 Å apart. There, at one mean-value k-point, away from Γ, VASP relaxed 26 defect structures with PBEsol, and then, with r²SCAN+rVV10, the best at each charge that the defect held. A relaxation stops, often at its first step in the second functional, once it is predicted to gain under 4 meV more in the first or 8 meV in the second, and that gain is counted. One that runs out of steps may have up to 50 meV left. The size correction (after Kumagai and Oba) uses a static permittivity of 7.0 to 9.3 by axis.", "An electron that might trap itself beside it wasn't sought.", "The remaining notes are on the crystal's structure and ground state.", "The gap of a halide in r²SCAN+rVV10 is typically 25 to 35% too narrow, by our tests."], "caution": "Some of these results are doubtful; see the notes after them.", "structure": {"cell": {"a": 7.615, "c": 4.553}, "sites": [["Ac", "2c", "1/3", "2/3", 0.25], ["Cl", "6h", 0.3861, 0.0867, 0.25]], "relaxed_in": "r²SCAN+rVV10", "starting_structure": "a measured one from the Crystallography Open Database"}, "values": {"stable_charges": null, "transition_levels": null}, "ground_state": {"method": "r²SCAN+rVV10", "program": "our DFT code", "energy_above_hull_meV_per_atom": 0, "magnetic_order": "none"}, "notes_on_the_results": {"notes": ["VASP then ran HSE06 on four of the defect's structures and on the perfect cell, with the atoms held. Those are the states that were stable in r²SCAN or might become so, and the hybrid hasn't tested any other charge. The valence-band top is the perfect cell's highest level, moved by r²SCAN's step from its k-point to the true top, and the gap of 6.4 eV is HSE06's by our DFT code. These values leave out spin–orbit coupling, which narrows the ground state's gap by 0.05 eV.", "Its levels in HSE06 aren't settled, since the study in r²SCAN, with self-interaction taken out, traps a hole on it, and the hybrid binds it less than that study does, and by under 0.6 eV if at all, on a structure from that study.", "Counting from the valence-band top, the study from r²SCAN+rVV10's energies, in the same gap, has (+1/0) at 1.05 eV; (0/−1) at 6.23 eV. That study's energy at a charge of +1 isn't plain r²SCAN's, whose self-interaction tends to spread a carrier. The trapped hole's energy is taken from its orbital, as calculated in the same structure without that carrier.", "These further numbers aren't settled. By HSE06's own states, at +2, +1, 0 and −1, the metastable (+1/0) lies 0.32 eV above the valence-band top, (+2/0) lies 0.38 eV above the valence-band top and (0/−1) lies 0.16 eV below the conduction-band bottom.", "The remaining notes are on the crystal's structure and ground state.", "Learned potentials relaxed some other structures of this formula and put them higher, and DFT didn't calculate them, so one may still be lower."]}, "run_times": {"this_property": ["Our DFT code, r²SCAN single point, 2 runs (8 atoms): 4 s (45 k-points) and 9 s (200 k-points) on 4 vCPUs (AMD EPYC).", "Our DFT code, r²SCAN single point with band energies, 3 runs (8 atoms): from 4 s (45 k-points, bands at 11 k-points) to 10 s (112 k-points, bands at 4 k-points) on 4 vCPUs (AMD EPYC), summing to 23 s.", "Our DFT code, HSE06 single point with band energies (8 atoms, 36 k-points, bands at 1 k-point): 40 s on 16 vCPUs (AMD EPYC).", "Our DFT code, r²SCAN DFPT Γ-point phonons, permittivity and Born charges with their ground state (8 atoms, 45 k-points, 96-point k-mesh for the field's response in a reduced basis, 640-point k-mesh for the sum of the electric susceptibility): 2.0 min on 16 vCPUs (AMD EPYC).", "pydefect, finite-size charge corrections, 34 runs: 2 to 3 s each on 4 vCPUs (Intel Xeon), summing to 73 s.", "Its runs, timed or not, include those on the perfect crystal, and the semilocal search for the defect's structures."]}}